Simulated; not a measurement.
{"formula": "Mg2PN3", "space_group": "Cmc2_1", "property": "doping limits", "method": {"name": "r²SCAN supercells of the charged native defects, at one k-point, corrected for their size, and set against HSE06's band edges", "program": "VASP 6.6.1, with our DFT code for the band edges and the permittivity, and pydefect 0.10.1 for the correction", "known_error": "Where two crystals' limits differed by 0.75 eV or more, the one with the lower value had reached the higher measured carrier density in 26 of 26 p-type pairs, mostly against three oxides, and 36 of 47 n-type ones, and in wide gaps the limits can be too hopeful by 0.7 eV or more."}, "notes": ["The limits are from vacancies of Mg, P and N; interstitial Mg, P and N; the antisites N on Mg, Mg on N, P on Mg and Mg on P. Net charges are in brackets, with any spin. With its electrons paired, each is taken at its usual charges, or, if it has none, at growing charges of both signs, up to one that is too great for it, and beyond 4 only as far as its ions' full charges lead. Unpaired electrons are tried where one of those states has a level for them. A listed state needn't be the defect's stable one anywhere in the gap, and at a high charge may include carriers that the host traps beside it. The supercell has 72 atoms, and its images lie 9.7 Å apart. There, at one mean-value k-point, away from Γ, VASP relaxed 88 defect structures with PBEsol, and then, with r²SCAN, each defect's best at each charge that it held. A relaxation stops, often at its first step in the second functional, once it is predicted to gain under 4 meV more in the first or 8 meV in the second, and that gain is counted. One that runs out of steps may have up to 50 meV left. The size correction (after Kumagai and Oba) uses a static permittivity of 7.4 to 12.8 by axis.", "A limit is the Fermi level at which the first of these native defects costs nothing, and says nothing of whether a dopant dissolves or is shallow.", "The remaining notes are on the crystal's structure and ground state.", "The gap in r²SCAN is typically 20 to 30% too narrow, by our tests."], "values": {"host_band_gap_eV": 5.06, "p_type_limit_above_valence_band_eV": -0.1, "n_type_limit_below_conduction_band_eV": 1.24, "growth_for_these_limits": "the best for each doping"}, "structure": {"cell": {"a": 9.723, "b": 5.653, "c": 4.708}, "sites": [["Mg", "8b", 0.1633, 0.1662, 0], ["P", "4a", 0, 0.338, 0.478], ["N", "4a", 0, 0.3901, 0.1236], ["N", "8b", 0.1405, 0.1968, 0.5498]], "relaxed_in": "r²SCAN", "starting_structure": "a calculated one from the Materials Project"}, "ground_state": {"method": "r²SCAN", "program": "our DFT code", "energy_above_hull_meV_per_atom": 0, "magnetic_order": "none"}, "notes_on_the_results": {"notes": ["Aligned by the mean electrostatic potential, HSE06's valence-band top lies 0.64 eV below r²SCAN's, and its conduction-band bottom 0.12 eV above r²SCAN's, whose gap is 4.30 eV with the supercell's settings. The chemical potentials are bounded by the crystal's competing phases, calculated in our DFT code with r²SCAN at 0 K, and by N₂ at 1000 K and 1 bar, with free energies from CODATA and the NIST-JANAF tables. Any lower form of its own formula is ignored.", "p-type limit: −0.10 eV, counted from the valence-band top into the gap, and so inside the band. Only with the Fermi level there would the N vacancy (2+, spin 1/2) cost nothing. In a gap this wide, the error in that edge leaves it open whether p-type doping is hindered. This is in the growth that favours p-type doping most, with chemical potentials, counted from the elements at 0 K, of −0.85 eV for Mg, −1.96 eV for P and −1.03 eV for N, in equilibrium with N₂ gas at 1000 K and 1 bar and solid Mg₃N₂ from the Materials Project.", "In that growth, with the Fermi level at the valence-band top, the formation energies, in the order in which the donors would pin it, are 0.19 eV for the N vacancy (2+, spin 1/2), 0.33 eV for the N vacancy (3+), 0.26 eV for interstitial Mg (2+), 0.87 eV for P on Mg (3+), 0.93 eV for Mg on N (3+), 1.66 eV for Mg on N (4+, spin 1/2), 0.44 eV for the N vacancy (+), 2.72 eV for Mg on N (5+), 4.56 eV for interstitial P (5+), 5.39 eV for interstitial P (4+, spin 1/2), 2.82 eV for P on Mg (2+, spin 1/2), 2.84 eV for Mg on N (2+, spin 1/2), 4.97 eV for interstitial N (3+), 4.44 eV for interstitial N (2+, spin 1/2), 8.68 eV for N on Mg (3+), 6.84 eV for N on Mg (2+, spin 1/2), 4.94 eV for interstitial N (+), 4.97 eV for Mg on N (+) and 7.16 eV for N on Mg (+). Where a defect costs more at a greater charge, by these energies it never takes that charge with the Fermi level in the gap. Around the N vacancy (2+, spin 1/2), its nearest P (at first 1.62 Å away) moves about 0.15 Å outwards.", "n-type limit: 1.24 eV, counted from the conduction-band bottom into the gap. With the Fermi level there, the Mg vacancy (2−) and Mg on P (3−) cost nothing. This is in the growth that favours n-type doping most, with chemical potentials, counted from the elements at 0 K, of −0.74 eV for Mg, −0.95 eV for P and −1.44 eV for N, in equilibrium with solid Mg₃P₂ from the Materials Project.", "In that growth, with the Fermi level at the conduction-band bottom, the formation energies, in the order in which the acceptors would pin it, are −2.48 eV for the Mg vacancy (2−), −3.73 eV for Mg on P (3−), −0.80 eV for Mg on P (2−, spin 1/2), −0.55 eV for Mg on N (3−), −0.36 eV for the P vacancy (5−), 0.31 eV for the P vacancy (4−, spin 1/2), 1.27 eV for N on Mg (5−), 0.98 eV for the N vacancy (3−), 1.01 eV for N on Mg (3−), 1.48 eV for N on Mg (4−, spin 1/2), 1.12 eV for interstitial N (3−), 2.08 eV for the N vacancy (4−, spin 1/2), 1.05 eV for the N vacancy (2−, spin 1/2), 1.59 eV for Mg on N (2−, spin 1/2), 1.07 eV for the N vacancy (−), 2.39 eV for interstitial N (2−, spin 1/2), 2.45 eV for N on Mg (2−, spin 1/2), 1.97 eV for the Mg vacancy (−, spin 1/2), 2.40 eV for interstitial N (−), 4.77 eV for N on Mg (−, spin 1) and 7.36 eV for Mg on N (−). Where a defect costs more at a greater charge, by these energies it never takes that charge with the Fermi level in the gap. Around the Mg vacancy (2−), its 4 nearest N (at first 2.07 to 2.14 Å away) move about 0.15 Å outwards.", "HSE06 often falls short in a gap this wide. DD-RSH-CAM, a hybrid whose exact exchange follows the crystal's screening in r²SCAN, puts the band edges 6.0 eV apart, by our DFT code and without spin–orbit coupling. With its edges in place of HSE06's, the same defects would give a p-type limit of 0.59 eV and an n-type limit of 1.51 eV. In our tests on four oxides and nitrides, published n-type limits lay within about 0.2 eV of DD-RSH-CAM's, and three p-type ones between the two hybrids'.", "A hole or an electron in a wide orbital that is made of a band's own states is taken to move with that band's edge from r²SCAN to HSE06. The formation energies above include that change, which is 1.27 eV for N on Mg (3+) and 0.64 eV for the Mg vacancy (−, spin 1/2)."]}, "run_times": {"this_property": ["Our DFT code, r²SCAN single point (12 atoms, 72 k-points): 4 s on 4 vCPUs (AMD EPYC).", "Our DFT code, HSE06 single point with band energies (12 atoms, 48 k-points, bands at 5 k-points): 20 s on 16 vCPUs (AMD EPYC).", "Our DFT code, r²SCAN single point with band energies (12 atoms, 126 k-points, bands at 4 k-points): 8 s on 4 vCPUs (AMD EPYC).", "Our DFT code, r²SCAN DFPT Γ-point phonons, permittivity and Born charges with their ground state (12 atoms, 72 k-points, further k-points of its own for the field's response): 19 s on 16 vCPUs (Intel Xeon).", "pydefect, finite-size charge corrections, 129 runs: 2 to 4 s each on 4 vCPUs, summing to 4.5 min.", "Our DFT code, r²SCAN DFPT permittivity and Born charges with their ground state (12 atoms, 72 k-points, further k-points of its own for the field's response): 5 s on 16 vCPUs (AMD EPYC).", "Our DFT code, RPA@r²SCAN dielectric matrix at one q-point with its ground state (12 atoms, 6 k-points, 1,161 empty bands, 150 eV screening cutoff): 40 s on 16 vCPUs (Intel Xeon).", "Our DFT code, DD-RSH-CAM single point (12 atoms, 48 k-points): 19 s on 16 vCPUs (AMD EPYC).", "Our DFT code, DD-RSH-CAM's screened stand-in single point with band energies (12 atoms, 48 k-points, bands at 5 k-points): 27 s on 16 vCPUs (AMD EPYC).", "Its runs, timed or not, include those on the perfect crystal, and any on an element, but not those behind its hull of competing phases."]}}